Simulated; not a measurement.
{"formula": "Rb2SrCaBr6", "space_group": "P2_1/c", "property": "spin–orbit splittings at the band edges", "method": {"name": "r²SCAN with spin–orbit coupling", "program": "dft", "known_error": "In our tests on 11 semiconductors with no atom heavier than tellurium, r²SCAN's split-off energies were typically 5% under the measured ones (in Carrier and Wei, arXiv:cond-mat/0403409), while its gaps are usually too narrow, and its spin splittings have had only one test against measurement (Sakano et al., arXiv:1205.3005)."}, "notes": ["The bands, and so the gap, were made self-consistent with spin–orbit coupling, with no atom moved.", "The crystal has an inversion, which with time reversal keeps every level twofold, so no band's spins are split.", "The remaining notes are on the crystal's structure and ground state.", "The gap of a halide in r²SCAN+rVV10 is typically 25 to 35% too narrow, by our tests."], "caution": "Some of these results are doubtful; see the notes after them.", "structure": {"cell": {"a": 7.709, "b": 8.237, "c": 13.634, "beta": 124.21}, "sites": [["Rb", "4e", 0.279, 0.0791, 0.751], ["Sr", "2a", 0, 0, 0], ["Ca", "2d", 0.5, 0, 0.5], ["Br", "4e", 0.1565, 0.0234, 0.2565], ["Br", "4e", 0.2436, 0.689, 0.0495], ["Br", "4e", 0.369, 0.2012, 0.0507]], "relaxed_in": "r²SCAN+rVV10", "starting_structure": "a calculated one from the Alexandria database"}, "values": {"r²SCAN_gap_without_the_coupling_eV": 5.41, "r²SCAN_gap_with_the_coupling_eV": 5.25, "valence_top_at": "Γ", "conduction_bottom_at": "Γ", "valence_spin_splitting_meV": 0, "valence_spin_splitting_coefficient_α_eV_Å": 0, "conduction_spin_splitting_meV": 0, "conduction_spin_splitting_coefficient_α_eV_Å": 0}, "ground_state": {"method": "r²SCAN+rVV10", "program": "dft", "energy_above_hull_meV_per_atom": 19, "magnetic_order": "none"}, "notes_on_the_results": {"notes": ["Without the coupling, the valence edge at Γ has three levels within 35 meV. With it, the second pair of levels there lies 21 meV lower than the first, and the third 123 meV lower. The closest fit to one threefold level has a split-off energy of 110 meV. That doesn't count as a value, since without the coupling another level lies only 24 meV beyond them, and may be among those pairs.", "Without the coupling, the conduction edge isn't a threefold level that lies clear of the other bands, so it gets no split-off energy."]}, "run_times": {"this_property": ["r²SCAN single point (20 atoms, 18 k-points): 16 s on 4 vCPUs (Intel Xeon).", "r²SCAN single point (20 atoms, 60 k-points): 20 s on 16 vCPUs (Intel Xeon).", "r²SCAN single point with band energies (20 atoms, 18 k-points, bands at 55 k-points): 23 s on 16 vCPUs (Intel Xeon).", "r²SCAN single point with band energies (20 atoms, 18 k-points, bands at 5 k-points): 27 s on 4 vCPUs (Intel Xeon).", "r²SCAN+SOC single point with band energies (20 atoms, 18 k-points, with a search for the band edges over many further k-points): 26 s on 16 vCPUs (Intel Xeon).", "Together these used 21 vCPU-minutes."]}}